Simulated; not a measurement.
{"formula": "Bi2MgHfO6", "space_group": "R3", "property": "Seebeck coefficient against doping and temperature", "of": {"carriers": "electrons"}, "method": {"name": "Boltzmann equation at a constant relaxation time, on r²SCAN's bands with spin–orbit coupling", "program": "The DFT code and BoltzTraP2 26.3.1", "known_error": "In our only tests with gaps over 1 eV in r²SCAN, on three oxides and TiCoSb, whose gaps reach 2.2 eV, it fell short of all 14 measured coefficients, typically by a third."}, "notes": ["BoltzTraP2 interpolated the bands from 359 k-points that symmetry leaves distinct, and misses further points near the edges by about 1 meV.", "Each mass is that of one parabolic band with as many electrons and the same conductivity or Seebeck coefficient.", "The values without an axis are for grains of all orientations side by side.", "While one sign of carrier conducts, the coefficient depends on how the relaxation time changes with energy, and not on its length. The second set of values has scattering in proportion to the density of states, which in doped crystals missed measurements by more, nearly always falling short, and sometimes had the wrong sign.", "The highest power factor is sought among the dopings of 10¹⁷ to 10²¹ per cm³ that give the coefficient the carriers' own sign, and leave the Fermi level within 0.5 eV of the gap.", "Doping only moves the Fermi level in the static crystal's bands, which is crude at 10²¹ per cm³. Phonon drag and polarons are left out, and whether the crystal can be so doped or so heated isn't calculated.", "The remaining notes are on the crystal's structure and ground state.", "With spin–orbit coupling a gap in r²SCAN is usually too narrow, so it needn't be nearer the real one than the gap without."], "values": {"net_doping_per_cm3": [1e+18, 1e+19, 1e+20, 1e+21], "seebeck_coefficient_microvolt_per_K": {"300 K": [-552, -356, -172, -49], "600 K": [-647, -449, -256, -92], "900 K": [-701, -503, -307, -128]}, "seebeck_coefficient_with_scattering_by_density_of_states_microvolt_per_K": {"300 K": [-495, -299, -123, -9], "600 K": [-586, -388, -196, -33], "900 K": [-638, -440, -244, -65]}, "seebeck_coefficient_by_axis_microvolt_per_K": {"a": {"300 K": [-552, -355, -172, -52], "600 K": [-650, -452, -259, -97], "900 K": [-706, -507, -312, -134]}, "c": {"300 K": [-553, -356, -173, -43], "600 K": [-643, -445, -251, -81], "900 K": [-692, -494, -297, -116]}}, "conductivity_over_relaxation_time_1e18_per_ohm_m_s": {"300 K": [0.033, 0.33, 3.2, 24], "600 K": [0.028, 0.28, 2.7, 21], "900 K": [0.023, 0.23, 2.2, 18]}, "conductivity_over_relaxation_time_by_axis_1e18_per_ohm_m_s": {"a": {"300 K": [0.032, 0.32, 3.0, 24], "600 K": [0.027, 0.27, 2.6, 21], "900 K": [0.022, 0.22, 2.2, 18]}, "c": {"300 K": [0.036, 0.36, 3.4, 25], "600 K": [0.03, 0.3, 2.9, 21], "900 K": [0.023, 0.23, 2.3, 17]}}, "fermi_level_above_the_conduction_band_bottom_eV": {"300 K": [-0.1, -0.04, 0.03, 0.19], "600 K": [-0.27, -0.15, -0.02, 0.17], "900 K": [-0.46, -0.28, -0.09, 0.13]}, "conductivity_mass_in_electron_masses": {"300 K": [0.84, 0.85, 0.89, 1.2], "600 K": [1.0, 1.0, 1.0, 1.3], "900 K": [1.2, 1.2, 1.3, 1.6]}, "seebeck_mass_in_electron_masses": {"300 K": [1.6, 1.6, 1.6, 1.6], "600 K": [1.6, 1.6, 1.7, 1.6], "900 K": [1.7, 1.7, 1.7, 1.6]}, "highest_power_factor_over_relaxation_time_1e10_W_per_m_K2_s": {"300 K": 9.7, "600 K": 23, "900 K": 32}, "doping_at_that_power_factor_per_cm3": {"300 K": 2e+20, "600 K": 4e+20, "900 K": 5e+20}, "seebeck_coefficient_at_that_power_factor_microvolt_per_K": {"300 K": -136, "600 K": -159, "900 K": -172}, "gap_of_these_bands_eV": 3.07}, "structure": {"cell": {"a": 5.723, "c": 14.336}, "sites": [["Bi", "3a", 0, 0, 0], ["Bi", "3a", 0, 0, 0.4974], ["Mg", "3a", 0, 0, 0.7142], ["Hf", "3a", 0, 0, 0.2148], ["O", "9b", 0.0991, 0.3613, 0.7781], ["O", "9b", 0.1048, 0.7502, 0.2783]], "relaxed_in": "r²SCAN", "starting_structure": "a guess, made by putting other elements into a known structure and scaling its cell"}, "ground_state": {"method": "r²SCAN", "program": "dft", "energy_above_hull_meV_per_atom": 39, "magnetic_order": "none"}, "notes_on_the_results": {"notes": ["The bands have a gap of 3.07 eV, against a gap of 3.54 eV without spin–orbit coupling.", "Within 0.3 eV of their bottom, the conduction bands have minima at a point near k = (0.1, 0.44, 1.01) (6 valleys, in one spin–orbit branch). Here k is in the reciprocal axes of the conventional cell. Valleys with a barrier of under 15 meV between them count as one. Where the coupling parts the spins, a valley that is named for a point may lie beside it.", "The remaining notes are on the crystal's structure and ground state.", "Without spin–orbit coupling, a wide gap in r²SCAN of an oxide of Bi is typically within about 10% of the measured edge of absorption."]}, "run_times": {"this_property": ["r²SCAN+SOC single point with band energies, 3 runs (10 atoms, 4×4×4 k-mesh): from 6 s (bands at 32 k-points) to 27 s (bands at 307 k-points) on 16 vCPUs (AMD EPYC), summing to 41 s.", "BoltzTraP2, band interpolation and Boltzmann transport (10 atoms, 16 bands, 359 irreducible k-points): 7 s on 4 vCPUs (AMD EPYC).", "BoltzTraP2, band interpolation and search for valleys (10 atoms, 16 bands, 359 irreducible k-points): 3 s on 4 vCPUs (AMD EPYC).", "Together these used 12 vCPU-minutes."]}}